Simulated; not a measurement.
{"step": "Al(CH3)2Cl* + RuCl2(CO)3* → Al(CH3)2Cl2* + RuCl(CO)3*", "face": "RuAl(110)", "about": "Part of a network of reactions for the thermal atomic layer deposition of RuAl on itself. The slab was cut from the crystal at rev-vdW-DF2's lattice (a = 2.993 Å), and is 6.3 Å thick, with its lowest 50% of atoms held and Al and Ru outermost. In rev-vdW-DF2 its surface energy is 42% above that of the lowest face that was tried, (100), at chemical potentials midway between those of the film's equilibria with its two neighbouring solids. In rev-vdW-DF2's tests of this slab with Cl, CO and an adatom, a finer k-mesh than the energies' moved an energy of adsorption by up to 0.007 eV (0.4%), a wider cell (where the site was the same) by 0.01 eV (0.6%), and more held layers by 0.05 eV (2.7%), where the percentages are of those energies' mean size. The clean slab has no moment in rev-vdW-DF2, but r²SCAN+rVV10 has a magnetic state that is 1 meV an atom lower, which isn't used.", "method": "Plane-wave PAW DFT in our DFT code. rev-vdW-DF2 made the structures and vibrations, from starts that learned potentials proposed, and r²SCAN+rVV10, optB88-vdW and RPBE are single points on those structures. optB88-vdW is close kin to rev-vdW-DF2, so their agreement shows little, and RPBE has no dispersion, so it binds large fragments too weakly. A star marks what is adsorbed. Each fragment is alone in its cell on a clean face, where a film that grows is crowded and rough. Energies are electronic, with no zero-point energy unless they say so. The slab is Al56Ru56, with its lowest 56 atoms held, in a cell of 1.77 nm² by 25 Å, with a dipole correction. Its k-mesh is 2×2 shifted for structures and 3×3 shifted for energies, which are extrapolated from a Gaussian smearing of 0.2 eV. Each energy had a search for lower electronic states. rev-vdW-DF2's also tested for a magnet, and the other methods have spin only where it found one. Wavenumbers are with the slab held still, so by the reduced mass the stretch of a bond to one of its atoms is too low, by up to about half where that atom is much the lighter. Reactants and products are each at their lowest found, and apart, from runs that aren't among those timed here. For a metal complex that any cycle doses, a whole silane, H2, O2, O3 and N2O, that is only among the forms in which it lands from the gas. Atoms count as bonded within 1.22 times the sum of their covalent radii plus 0.1 Å, and hollows of different stacking aren't told apart.", "search": "The learned potential PET-MAD began 36 scans and 80 guesses with the bonds half made, and refined the lowest. Another learned potential climbed from 32 copies of the lowest tops. DFT tried 1 of the lowest paths, and a lower one may exist. Moves between sites and conformers are taken to be faster than the step. One calculator jumped between all these structures, which is the likely cause of any warning on its trajectory's energy.", "known_errors": ["Against 15 barriers of small molecules on Ru, Rh, Ir and NiAl, derived from measurements (three are those of functionals that match molecular beams, one of them RPBE), the mean absolute error was 0.41 eV (46% of the mean size) in rev-vdW-DF2, 0.50 (55%) in r²SCAN+rVV10, 0.35 (39%) in optB88-vdW and 0.16 (18%) in RPBE. On average rev-vdW-DF2 put the 7 from the gas 0.56 eV (77%) too low, the 5 splittings on the surface 0.29 eV (31%) too low and the 3 recombinations 0.28 eV (22%) too high. In rev-vdW-DF2, 29 differences between them of over 0.2 eV (0.87 on average) were 58% off, and 86% had the right sign. So rev-vdW-DF2 missed our pass mark (0.2 eV and 25%, with differences under 50% off and 85% right in sign). RPBE met it. Trends between faces are barely tested. No measured case had a halogen, a precursor or a large ligand, or was on Mo or a silicide.", "In all 26 whole reactions that were checked against tabulated enthalpies (of metal halides, carbonyls and RuO₄), all four methods put the way from the gaseous precursor to the film too far uphill, by a mean 1.6 to 1.9 eV a molecule (47% to 57% of the mean size). Their spread doesn't show this error, and how it's shared among the steps is unknown.", "A random 162 steps were searched again on PET-MAD alone, about three times as hard and from another seed. In rev-vdW-DF2 its top was over 0.1 eV lower (about 14% of a typical barrier) in 24, and that much higher in 11. Only 10 of the lower ones were converged saddles that lead to the products, and those were at most 0.5 eV lower.", "As a test of the program alone, VASP made r²SCAN+rVV10 single points on the same structures for 1099 steps of smaller fragments without spin. Its barriers differed from our DFT code's by a mean 0.004 eV (0.6% of their mean size), and by at most 0.03."], "outcome": "On the lowest proposed path DFT couldn't converge this step's saddle, so the barrier is only an estimate, which may be too high or too low. The top is no stationary point: DFT relaxed it with its reacting coordinates held where PET-MAD's path was highest, and with springs on any other bond within the adsorbate that was about to part. ", "reaction_energy_eV": {"rev-vdW-DF2": -0.46, "r²SCAN+rVV10": -0.46, "optB88-vdW": -0.34, "RPBE": -0.09, "range": "0.37 eV, 110% of their mean size (0.12 eV without RPBE)", "signs": "agree"}, "in_rev-vdW-DF2": {"apart": {"Al(CH3)2Cl*": "Al to 1 Al and 2 Ru; C to 1 Ru; Cl to 1 Ru", "RuCl2(CO)3*": "Ru to 2 Al and 2 Ru; C to 1 Al and 2 Ru (×2); O to 1 Ru (×2); Cl to 2 Ru (×2)", "Al(CH3)2Cl2*": "Al to 1 Al and 1 Ru; C to 2 Ru; H to 1 Ru; Cl to 1 Ru; Cl to 1 Al and 1 Ru", "RuCl(CO)3*": "Ru to 2 Al and 2 Ru; C to 1 Al and 2 Ru (×3); O to 1 Ru (×2); Cl to 2 Ru"}, "at_the_top": {"bonds_to_the_slab_Å": {"Al1–Ru(s)": [2.44, 2.59], "Al1–Al(s)": [2.81, 3.04], "C6–Ru(s)": [2.19], "Cl10–Ru(s)": [2.46], "Cl10–Al(s)": [2.5], "Ru11–Al(s)": [2.56, 2.66], "Ru11–Ru(s)": [2.72, 2.92], "C12–Ru(s)": [2.11, 2.21], "C12–Al(s)": [2.26], "O13–Ru(s)": [2.26], "C14–Ru(s)": [1.97, 2.08], "C14–Al(s)": [2.39], "C16–Ru(s)": [2.12, 2.24], "C16–Al(s)": [2.32], "O17–Ru(s)": [2.23], "Cl18–Al(s)": [2.36], "Cl18–Ru(s)": [2.62, 2.82]}, "own_bonds_Å": {"Al1–C2": 1.96, "Al1–C6": 2.43, "C6–H9": 1.16, "Al1–Cl10": 2.71, "Ru11–C12": 2.0, "C12–O13": 1.24, "Ru11–O15": 2.26, "C14–O15": 1.23, "Ru11–C16": 1.99, "C16–O17": 1.24, "Ru11–Cl19": 2.29}, "bader_charge_e": -2.76, "bader_charges_e": {"Al1": 1.97, "C2": -0.72, "C6": -0.39, "Cl10": -0.66, "Ru11": 0.31, "C12": 0.25, "O13": -1.05, "C14": 0.4, "O15": -1.07, "C16": 0.33, "O17": -1.05, "Cl18": -0.69, "Cl19": -0.45}, "work_function_eV": {"clean": 4.91, "with_it": 5.44}, "d_band_centre_of_the_bonded_atoms_when_clean_eV": -0.83, "largest_move_of_a_slab_atom_Å": 0.19, "wavenumbers_cm-1": "59i 37i 47 59 82 86 99 107 121 122 124 129 143 147 154 161 177 201 202 228 237 248 263 267 282 323 345 350 352 370 388 393 402 420 437 451 558 628 660 680 700 740 1185 1282 1300 1393 1401 1411 1449 1473 1510 2302 2898 2925 2981 3004 3043", "structure_Å": "Al1 0.00 0.00 2.00; C2 -0.47 0.53 3.82; H3 -0.75 1.60 3.77; H4 0.36 0.45 4.55; H5 -1.33 -0.02 4.21; C6 1.98 1.40 2.02; H7 2.39 0.57 2.63; H8 1.38 2.04 2.69; H9 2.94 2.06 1.93; Cl10 -1.69 -2.12 2.11; Ru11 2.36 -6.13 1.99; C12 1.93 -8.03 1.53; O13 1.45 -8.94 2.23; C14 -0.14 -5.45 1.44; O15 0.23 -5.67 2.59; C16 4.29 -6.46 1.60; O17 5.36 -6.40 2.21; Cl18 1.70 -2.30 1.99; Cl19 2.93 -4.95 3.86; Al(s) -1.38 1.75 -0.06; Al(s) 0.96 -1.57 -0.13; Ru(s) 1.09 1.00 0.07; Ru(s) -1.53 -0.77 0.05; Al(s) -1.44 -3.40 -0.02; Al(s) 3.46 -5.07 -0.06; Al(s) 0.96 -6.87 -0.15; Ru(s) 3.49 -7.77 0.14; Ru(s) 1.02 -4.31 0.14; Ru(s) 1.06 -9.43 0.06; Ru(s) -1.47 -5.99 0.09; Ru(s) 5.87 -6.00 0.08; Ru(s) 3.40 -2.54 0.02"}}, "notes": ["Whatever has over nine atoms other than H is in a wider cell than the rest. Each energy is taken against its own cell's clean slab.", "Past the top further bonds part, to give RuCl(CO)3* + Al(CH3)Cl* + CH3* + Cl*, so the path doesn't end at the equation's products, and any backward rate follows only from detailed balance.", "In rev-vdW-DF2, r²SCAN+rVV10, optB88-vdW the top lies below the reactants or the products, so the barrier is only the rise to the higher of those."], "doubts": ["Some of these results are doubtful; see the notes after them."], "notes_on_the_results": {"doubts": ["Al(CH3)2Cl2* is 0.29 eV higher in rev-vdW-DF2 in the lowest pose found with no bond past the usual limit.", "The minimum just before the top, with the reactants side by side, lies 0.16 eV below them apart, so the barrier from there is that much higher."]}, "run_times": ["a search for a fragment's poses with the learned potential PET-MAD (122 atoms): 1,011 s on 16 vCPUs (AMD EPYC).", "a search for a step's saddles with the learned potential PET-MAD (131 atoms): 3,168 s on 16 vCPUs (Intel Xeon).", "rev-vdW-DF2 search for a saddle and its ends in our DFT code, with the learned potential PET-MAD choosing the steps (131 atoms): 15,258 s on 16 vCPUs (Intel Xeon).", "rev-vdW-DF2 relaxation of a slab in our DFT code (112 atoms): 59 s on 16 vCPUs (Intel Xeon).", "rev-vdW-DF2 single point on a slab in our DFT code, with a search for lower electronic states, 3 runs (112 to 131 atoms): 43 to 1,091 s each on 16 vCPUs (AMD EPYC, Intel Xeon).", "r²SCAN+rVV10 single point on a slab in our DFT code, with a search for lower electronic states, 2 runs (112 to 131 atoms): 177 to 236 s each on 16 vCPUs (AMD EPYC).", "optB88-vdW single point on a slab in our DFT code, with a search for lower electronic states, 2 runs (112 to 131 atoms): 111 to 302 s each on 16 vCPUs (AMD EPYC, Intel Xeon).", "RPBE single point on a slab in our DFT code, with a search for lower electronic states, 2 runs (112 to 131 atoms): 69 to 98 s each on 16 vCPUs (AMD EPYC).", "searches for saddles and their ends with a learned potential, and not DFT (131 atoms): 36 s on one shared H100.", "rev-vdW-DF2 force constants of an adsorbate by finite differences in our DFT code, 4 runs (131 atoms): 736 to 3,267 s each on 16 vCPUs (AMD EPYC, Intel Xeon)."]}